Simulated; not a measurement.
{"formula": "Cu2C5NH4SCl", "space_group": "Pc", "property": "Bader charges", "method": {"name": "r²SCAN, with Bader's analysis of the density", "program": "our DFT code", "known_error": "In our tests on over 100 crystals, our DFT code's and VASP's mean charges of an element differed by 0.01 e in the median, and by about 0.3 e at most, in perchlorates, where our DFT code's match a calculation with all the electrons."}, "notes": ["Sites are numbered by element in the order of the structure's list, and are given only where an element's atoms differ by 0.05 e or more.", "A Bader charge is not an oxidation state: in a salt it's usually smaller, and in an alloy it also counts how the atoms share the space.", "Our own script averages the atoms' charges, and gives any maximum of the density on a bond between two like atoms of a non-metal or metalloid to those atoms.", "The remaining notes are on the crystal's structure and ground state.", "r²SCAN binds monovalent Cu in halides too weakly against divalent Cu and the metal, by 0.3 to 0.5 eV for each Cu atom in our tests against measurement. So it makes the real CuCl, CuBr and CuI unstable, and halides with less Cu too stable.", "r²SCAN puts Cu's and Ag's filled d levels too high, so such a compound's gap is typically 0.6 to 1.1 eV too narrow, and can close."], "structure": {"cell": {"a": 3.882, "b": 7.864, "c": 11.383, "beta": 93.38}, "sites": [["N", "2a", 0, 0.2399, 0], ["H", "2a", 0.1807, 0.3729, 0.3918], ["H", "2a", 0.217, 0.3178, 0.8479], ["H", "2a", 0.7166, 0.4919, 0.2127], ["H", "2a", 0.7776, 0.1915, 0.1576], ["Cu", "2a", 0.0265, 0.0065, 0.468], ["Cu", "2a", 0.4407, 0.1248, 0.6734], ["C", "2a", 0.0864, 0.466, 0.4523], ["C", "2a", 0.1075, 0.3621, 0.9281], ["C", "2a", 0.83, 0.4592, 0.131], ["C", "2a", 0.8628, 0.2908, 0.1001], ["C", "2a", 0.9465, 0.4146, 0.5568], ["S", "2a", 0.9274, 0.199, 0.6001], ["Cl", "2a", 0.4499, 0.0492, 0.3305]], "relaxed_in": "r²SCAN", "starting_structure": "a measured one from the Crystallography Open Database"}, "values": {"mean_charges_e": {"N": -1.32, "H": 0.08, "Cu": 0.58, "C": 0.17, "S": -0.37, "Cl": -0.66}, "charges_of_unlike_sites_e": {"Cu1": 0.63, "Cu2": 0.52, "C1": 0.0, "C2": 0.52, "C3": 0.0, "C4": 0.52, "C5": -0.16}, "mean_basin_volumes_Å3": {"N": 13.5, "H": 6.6, "Cu": 15.2, "C": 10.6, "S": 20.7, "Cl": 28.8}}, "ground_state": {"method": "r²SCAN", "program": "our DFT code", "energy_above_hull_meV_per_atom": 238, "magnetic_order": "none"}, "run_times": {"this_property": ["Our DFT code, r²SCAN single point with Bader charges (28 atoms, 120 k-points): 35 s on 16 vCPUs (AMD EPYC)."]}}